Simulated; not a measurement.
{"formula": "CaBi3O6", "space_group": "R-3", "property": "optical response and colour of a metal", "method": {"name": "r²SCAN", "program": "dft", "known_error": "In our tests on 21 metals, its reflectance near 633 nm missed the measured one by 4 percentage points in the median, but by 19 to 28 in copper, TiN and AuAl₂, and in an earlier test by 38 in VN."}, "notes": ["The spectrum is that of independent particles, without local fields or spin–orbit coupling. The free electrons' damping isn't calculated, but taken as 0.1 eV. The transitions between bands are smeared by 0.1 eV, and their lifetimes, which would smooth peaks and dips, are left out.", "A reflectance is a flat surface's at normal incidence, and the colour is that of its mirror reflection in daylight. They and ε are means over polarisations. The film is free-standing and has that mean ε, and the sunlight is AM1.5G. The sphere is far smaller than the wavelength, and a value for a range is a mean over photon energy. The dip is the lowest clear local minimum from 390 to 750 nm, and its place is only rough.", "The lowest plasmon is taken as the first energy at which ε₁ rises through zero with an ε₂ under 2, or under 5 if that zero is sharp. The strongest peak of energy loss can lie far higher."], "caution": "Some of these results are doubtful; see the notes after them.", "values": {"unscreened_plasma_energy_of_free_electrons_eV": 2.69, "least_unscreened_plasma_energy_over_polarisations_eV": 1.04, "polarisation_of_plasmon_and_onset": "along c", "lowest_plasmon_eV": 1.72, "interband_onset_eV": null, "width_of_clear_window_above_plasmon_eV": 0.13, "reflectance_percent": {"450 nm": 15, "550 nm": 16, "633 nm": 15, "650 nm": 14}, "permittivity_at_633_nm": {"ε1": 4.4, "ε2": 1.1}, "dip_in_reflectance": {"wavelength_nm": 690, "reflectance_percent": 12}, "interband_ε2": {"0.5 eV": 0.67, "0.75 eV": 0.87, "1 eV": 1.3, "1.25 eV": 1.6, "1.5 eV": 0.68, "2 eV": 1.1, "3 eV": 1.1, "5 eV": 5.6}, "colour_CIELAB": {"L*": 47, "a*": -1, "b*": 2, "C*": 2}, "sunlight_absorbed_by_an_opaque_piece_percent": 74, "daylight_through_a_10_nm_film_percent": 83, "width_of_hyperbolic_range_eV": 1.14, "absorption_of_a_small_sphere_in_water_um2_per_um3": {"400 to 700 nm": 5.5, "700 to 1350 nm": 13}, "mean_interband_ε2_from_800_to_2500_nm": 1.1}, "structure": {"cell": {"a": 9.705, "c": 11.803}, "sites": [["Ca", "3a", 0, 0, 0], ["Ca", "3b", 0, 0, 0.5], ["Bi", "18f", 0.0282, 0.2637, 0.2153], ["O", "18f", -0.0282, 0.2011, 0.4008], ["O", "18f", 0.0395, 0.1889, 0.8619]], "relaxed_in": "r²SCAN", "starting_structure": "a calculated one from the Alexandria database"}, "ground_state": {"method": "r²SCAN", "program": "dft", "energy_above_hull_meV_per_atom": 93, "magnetic_order": "none"}, "notes_on_the_results": {"notes": ["The free electrons' plasma energy is 2.69 eV (1.0 across c and 4.4 along c). The plasmon is given for light polarised along c, where the crystal conducts best. With the transitions between bands, the lowest plasmon lies at 1.72 eV, where that polarisation's ε₁ rises through zero and ε₂, with the free electrons' part, is 0.79. By axis, the lowest plasmons are: 0.45 eV across c and 1.72 eV along c.", "Up to 8 eV, the mean ε₂ of the transitions between bands has 5 peaks, of which the lowest in energy and the most prominent are 1.7 at 1.2 eV, 1.5 at 2.2 eV, 4.0 at 3.9 eV and 6.5 at 5.2 eV. For light polarised along c, the ε₂ of the transitions between bands is already over 1 at 0.3 eV, the lowest energy that is looked at, so no onset is given. But it falls under 1 higher up. Counting only energies below 5 eV, it stays there longest from 1.26 eV, and that stretch ends at 1.84 eV. It stays under 1 from the plasmon up to 1.84 eV, which is a clear window of 0.13 eV.", "At 633 nm, depending on the polarisation, it reflects 17% across c and 11% along c, a contrast of 6 points.", "Between 0.5 and 5 eV, a small sphere of it in water absorbs with its most prominent peak at 1.47 eV, where its cross-section for each volume is 52 μm² per μm³ and ε is −3.4 + 1.0i for the polarisation that absorbs most. The sphere's plasmon needs ε₁ near −3.5 and a small ε₂.", "From 0.51 eV to 1.65 eV the crystal is hyperbolic: ε₁ is negative for one polarisation and positive for another, and in both larger in size than ε₂. The loss matters least at 0.75 eV, where ε is 4.4 + 0.92i across c and −28 + 5.8i along c. Its lower end is set by the positive ε₁, and just beyond it ε is 1.3 + 1.3i across c. Its upper end is set by the negative ε₁, and just beyond it ε is −0.72 + 0.73i along c.", "Its free electrons move almost only along one direction. Such a metal often opens a gap by a Peierls distortion, which needs a larger cell or less symmetry than the relaxation allows.", "The remaining notes are on the crystal's structure and ground state.", "By the formula's charges, its Bi has a partly filled s shell, so in the real crystal those ions may split into two valences and open a gap. In our tests BaBiO₃, SrBiO₃ and BiO₂ were metals with one Bi site, but had gaps in lower forms with two."]}, "run_times": {"this_property": ["r²SCAN single point with independent-particle optics (20 atoms, 196 k-points, 106 empty bands): 1.7 h on 16 vCPUs (AMD EPYC)."]}}